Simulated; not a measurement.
{"formula": "BaRhPd2Ga4", "space_group": "R-3m", "property": "optical response and colour of a metal", "method": {"name": "r²SCAN", "program": "dft", "known_error": "In our tests on 21 metals, its reflectance near 633 nm missed the measured one by 4 percentage points in the median, but by 19 to 28 in copper, TiN and AuAl₂, and in an earlier test by 38 in VN."}, "notes": ["The spectrum is that of independent particles, without local fields or spin–orbit coupling. The free electrons' damping isn't calculated, but taken as 0.1 eV. The transitions between bands are smeared by 0.1 eV, and their lifetimes, which would smooth peaks and dips, are left out.", "A reflectance is a flat surface's at normal incidence, and the colour is that of its mirror reflection in daylight. They and ε are means over polarisations. The film is free-standing and has that mean ε, and the sunlight is AM1.5G. The sphere is far smaller than the wavelength, and a value for a range is a mean over photon energy. The dip is the lowest clear local minimum from 390 to 750 nm, and its place is only rough.", "The lowest plasmon is taken as the first energy at which ε₁ rises through zero with an ε₂ under 2, or under 5 if that zero is sharp. The strongest peak of energy loss can lie far higher. Over 8 eV ε₁ often grazes zero, so the plasmon can be many eV wide, and another zero could have counted. Its energy hasn't been tested against measurement."], "values": {"unscreened_plasma_energy_of_free_electrons_eV": 4.6, "least_unscreened_plasma_energy_over_polarisations_eV": 2.37, "polarisation_of_plasmon_and_onset": "across c", "lowest_plasmon_eV": 12.24, "interband_onset_eV": null, "reflectance_percent": {"450 nm": 32, "550 nm": 51, "633 nm": 59, "650 nm": 59}, "permittivity_at_633_nm": {"ε1": -3.9, "ε2": 14}, "dip_in_reflectance": {"wavelength_nm": 440, "reflectance_percent": 32}, "interband_ε2": {"0.5 eV": 26, "0.75 eV": 32, "1 eV": 27, "1.25 eV": 21, "1.5 eV": 18, "2 eV": 13, "3 eV": 8.2, "5 eV": 6.5}, "plasmonic_quality_−ε1/ε2_at_633_nm": 0.28, "colour_CIELAB": {"L*": 77, "a*": 1, "b*": 19, "C*": 19}, "sunlight_absorbed_by_an_opaque_piece_percent": 44, "daylight_through_a_10_nm_film_percent": 39, "width_of_hyperbolic_range_eV": 0.0, "absorption_of_a_small_sphere_in_water_um2_per_um3": {"400 to 700 nm": 24, "700 to 1350 nm": 5.6}, "mean_interband_ε2_from_800_to_2500_nm": 26}, "structure": {"cell": {"a": 4.264, "c": 29.45}, "sites": [["Ba", "3a", 0, 0, 0], ["Rh", "3b", 0, 0, 0.5], ["Pd", "6c", 0, 0, 0.2258], ["Ga", "6c", 0, 0, 0.1357], ["Ga", "6c", 0, 0, 0.4114]], "relaxed_in": "r²SCAN", "starting_structure": "a calculated one from the Alexandria database"}, "ground_state": {"method": "r²SCAN", "program": "dft", "energy_above_hull_meV_per_atom": 53, "magnetic_order": "none"}, "notes_on_the_results": {"notes": ["The free electrons' plasma energy is 4.60 eV (5.4 across c and 2.4 along c). The plasmon is given for light polarised across c, where the crystal conducts best. That polarisation's ε₁ first rises through zero at 2.69 eV, but with an ε₂ of 6.4 that is too damped to count as a plasmon. The lowest zero that is sharp, or has little loss, is the plasmon at 12.24 eV.", "Up to 8 eV, the mean ε₂ of the transitions between bands has local peaks of 32 at 0.8 eV and 10 at 3.2 eV. For light polarised across c, the ε₂ of the transitions between bands is already over 1 at 0.3 eV, the lowest energy that is looked at, so no onset is given. A clear window, in which it stays under 1 just above the plasmon, is looked for only where the plasmon lies under 5 eV.", "At 633 nm, by axis, ε is −7.9 + 10i across c and 4.1 + 21i along c. Depending on the polarisation, it reflects 63% across c and 51% along c, a contrast of 11 points by the unrounded values.", "Between 0.5 and 5 eV, a small sphere of it in water absorbs with its most prominent peak at 2.58 eV, where its cross-section for each volume is 33 μm² per μm³ and ε is −1.1 + 6.7i for the polarisation that absorbs most. By 5 eV that cross-section has risen further, to 62. The sphere's plasmon needs ε₁ near −3.5 and a small ε₂.", "From 0.49 eV to 2.09 eV, ε₁ is negative for one polarisation and positive for another, and that is the widest of several such stretches. But to count as hyperbolic it has to be larger in size than ε₂ in both, and no such range is 0.05 eV wide. Within that stretch it comes nearest at 1.68 eV, where ε is −12 + 15i across c and 11 + 14i along c."]}, "run_times": {"this_property": ["r²SCAN single point with independent-particle optics (8 atoms, 400 k-points, 125 bands, k·p interpolation between the k-points): 70 s on 4 vCPUs (AMD EPYC)."]}}